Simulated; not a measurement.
{"formula": "CaSc2O4", "space_group": "Fd-3m", "property": "point defect", "of": {"defect": "Sc vacancy"}, "method": {"name": "r²SCAN supercell at one k-point, searched from several starting structures in PBEsol, corrected for its size, and set against HSE06's band edges", "program": "VASP 6.6.1, with our DFT code for the band edges and the permittivity, and pydefect 0.10.1 for the correction", "known_error": "This sort of defect wasn't checked systematically, but donors' levels deeper than 0.1 eV were 0.4 eV from measured ones on average, and anion vacancies' 0.6 eV, and localised holes were up to 0.8 eV too deep; formation energies were 0.5 eV off for Schottky and Frenkel pairs, nearly all in halides, and a like calculation of neutral oxygen vacancies was 0.8 eV off."}, "notes": ["At a charge of −1 or above, the vacancy's holes can bond the anions around it in many ways. So further starting structures brought those anions together, or moved one towards the empty site. The most promising new structures, if any, were also relaxed in r²SCAN, and count where it finds them clearly lower. A still lower one isn't ruled out.", "The remaining notes are on the crystal's structure and ground state.", "The gap in r²SCAN is typically 20 to 30% too narrow, by our tests."], "caution": "Some of these results are doubtful; see the notes after them.", "structure": {"origin_choice": 2, "cell": {"a": 9.068}, "sites": [["Ca", "8a", 0.125, 0.125, 0.125], ["Sc", "16d", 0.5, 0.5, 0.5], ["O", "32e", 0.2662, 0.2662, 0.2662]], "relaxed_in": "r²SCAN", "starting_structure": "a calculated one from the Open Quantum Materials Database"}, "values": {"host_band_gap_eV": 5.57, "stable_charges": null, "transition_levels": [{"charges": "+3/+2", "above_valence_band_eV": null, "below_conduction_band_eV": null}, {"charges": "+2/+1", "above_valence_band_eV": null, "below_conduction_band_eV": null}, {"charges": "+1/-2", "above_valence_band_eV": null, "below_conduction_band_eV": null}, {"charges": "-2/-3", "above_valence_band_eV": 1.9, "below_conduction_band_eV": 3.67, "kind": "hole localised at the defect"}], "formation_energy_with_fermi_level_at_valence_band_top_eV": {"+3": 4.17, "+2": null, "+1": 4.98, "0": 6.25, "-1": 7.5, "-2": 8.51, "-3": 10.41}, "formation_energy_with_fermi_level_in_mid_gap_eV": 2.05, "growth_for_these_energies": {"favours_the_defect": "most", "chemical_potentials_from_elements_at_0_K_eV": {"Sc": -7.99}, "in_equilibrium_with": ["the phases into which the crystal would decompose, in its place", "O₂ gas at 1000 K and 1 bar", "solid Sc₂O₃ from the Materials Project"]}, "opposite_growth": {"chemical_potentials_from_elements_at_0_K_eV": {"Sc": 0.0}, "in_equilibrium_with": ["the phases into which the crystal would decompose, in its place", "elemental Sc"], "adds_to_formation_energy_eV": 7.99}, "unpaired_electrons": {"+3": 0, "+1": 0, "-2": 1, "-3": 0}, "capture_of_a_carrier": {"charge_before": -2, "captures": "electron", "zero_phonon_line_eV": 3.67, "relaxation_energy_eV": 1.13, "mean_phonon_energy_meV": 55, "huang_rhys_factor": 20.5, "classical_barrier_to_nonradiative_capture_eV": 1.43, "emission_peak_if_radiative_eV": 2.54, "emission_width_at_300_K_eV": 0.66}}, "ground_state": {"method": "r²SCAN", "program": "our DFT code", "energy_above_hull_meV_per_atom": 25, "magnetic_order": "none"}, "notes_on_the_results": {"notes": ["Charges from +3 to −3 were calculated, in a supercell of 84 atoms whose images lie 11.1 Å apart. There, at one mean-value k-point, away from Γ, VASP relaxed 46 defect structures with PBEsol, and then, with r²SCAN, the best at each charge that the defect held. A relaxation stops, often at its first step in the second functional, once it is predicted to gain under 4 meV more in the first or 8 meV in the second, and that gain is counted. One that runs out of steps may have up to 50 meV left. The size correction (after Kumagai and Oba) uses a static permittivity of 16.3.", "Aligned by the mean electrostatic potential, HSE06's valence-band top lies 0.70 eV below r²SCAN's, and its conduction-band bottom 0.55 eV above r²SCAN's, whose gap is 4.32 eV with the supercell's settings. Unless it is said below, a deep level stays put while those edges move, so its depth changes by that edge's shift.", "The level (+2/+1) isn't settled: at a charge of +2, its electron might trap itself in so polar a crystal, and no distortion that would trap it was calculated. Whatever that state's energy, the charges +3 and +1 cross 0.41 eV above the valence-band top and 5.16 eV below the conduction-band bottom. The charge of +1 may not be stable at all, since the state at a charge of +2 may lie lower. The level (+1/−2) isn't settled, since if the localised hole comes out too deep, it comes out too near the valence band. The crossing (+1/−3) doesn't depend on that, and lies 1.36 eV above the valence-band top. At the level (−2/−3) the hole is localised on a single O (one with 1 Ca and 2 Sc neighbours). Its energy is taken from the orbital that it empties, in the distorted cell with that orbital filled, since r²SCAN would spread it out, and moves with the valence-band top from r²SCAN to HSE06.", "At a charge of −3, its 6 nearest O (at first 2.13 Å away) move about 0.4 Å outwards. At a charge of +1, one O atom nearby moves 1.9 Å, into the empty site, and then has 2 O at 1.49 Å. At a charge of +3, one O atom nearby moves 1.7 Å towards the site, and then has 2 O at 1.46 Å, while one other O atom moves 1.0 Å, and 5 atoms have between them formed 3 O–O bonds of 1.46 to 1.53 Å. At a charge of −2 the defect has the localised hole. 79% of its orbital is on one O. The O's 2 bonds to Sc, of 2.01 Å, lengthen by 0.16 Å, and its bond to Ca, of 2.16 Å, lengthens by 0.08 Å.", "At a charge of −1 it or the atoms near it can rearrange, but the best such structure that was found misses being stable by 0.17 eV where it comes nearest: its 6 nearest O (at first 2.13 Å away) move by up to 0.8 Å outwards and 0.5 Å inwards, and two O have formed a bond of 1.52 Å.", "These energies put the crystal 8 meV per atom above its competing phases of other formulas, which is within the functional's error, so it is taken as level with them, which narrows the chemical potentials' range or fixes them.", "At a charge of −2 the defect can capture an electron from the conduction-band bottom, which frees 3.67 eV. The atoms then move, by 1.9 amu^½ Å in mass-weighted distance, and give 1.13 eV to phonons, so the emission peaks at 2.54 eV. Of that relaxation, 0.35 eV is the correction for the cell's size, mostly for the ions' polarisation beyond it. The motion and its forces are only those within the cell. By the forces that set off that motion, the phonons' mean energy is 55 meV, and so the Huang–Rhys factor is 20. That makes the band 0.59 eV wide at half its height in the cold, and 0.66 eV at 300 K. The two states' parabolas cross 1.4 eV up, which is the classical barrier to capture without light. Any error in HSE06's gap passes into these energies. Stiff modes rule the phonons' mean energy, so the Huang–Rhys factor is a lower bound. In our tests in GaN, this method's emission peaks were 0.15 to 0.9 eV too low.", "These further numbers aren't settled. A state at a charge of +2 isn't counted, since this method can't put a further, loosely held hole on the same footing as the trapped first one. If it is counted, then by r²SCAN's own states, at +3, +2, +1, 0, −1, −2 and −3, without the trapped one, (+3/+2) lies 0.25 eV above the valence-band top, and (+2/+1) lies 0.57 eV above the valence-band top.", "There is only a bound on the energy at a charge of +2, so the levels on either side aren't settled. With the Fermi level at the valence-band top, Ca on Sc's site and a distant vacancy of Ca together cost 1.9 eV less, so there this vacancy may turn into such a pair. By this method a hole also traps itself in the perfect crystal, by 0.47 eV, so no more than the rest of its depth binds it to the defect.", "These numbers aren't settled, and are only for information. The charges that came out stable are +3, +1, −2 and −3. With the Fermi level at the valence-band top, the formation energy came out at 9.49 eV or less at a charge of +2. A bound isn't a run's energy, but that of the next charge with a weakly bound carrier added. Counted from the valence-band top, the runs put the level (+3/+1) at 0.41 eV and the level (+1/−2) at 1.18 eV.", "O₂ is taken as no richer than at 1000 K and 1 bar, and all else is at 0 K. With the Fermi level less than 2.10 eV below the conduction-band bottom its energy is below zero, so it would form until it had pushed the Fermi level back.", "Only the nearest neighbours are listed, so longer bonds may be left out. HSE06 often makes so wide a gap too narrow, by a few tenths of an eV or, in the widest, by over 2 eV, so levels may lie further from one edge or both than is given, and one just inside the true gap may be missed. The edges' error also passes into the formation energies of charged states, and of those with a shallow or localised carrier.", "The remaining notes are on the crystal's structure and ground state.", "The crystal lies 25 meV per atom above another structure of this formula, a measured one (COD 1528585) in space group Pnma."]}, "run_times": {"this_property": ["Our DFT code, r²SCAN single point (14 atoms, 4×4×4 k-mesh): 6 s on 4 vCPUs (Intel Xeon).", "Our DFT code, HSE06 single point with band energies (14 atoms, 3×3×3 k-mesh, bands at 1 k-point): 11 s on 16 vCPUs (Intel Xeon).", "Our DFT code, r²SCAN single point with band energies (14 atoms, 5×5×5 k-mesh, bands at 4 k-points): 6 s on 4 vCPUs (Intel Xeon).", "Our DFT code, r²SCAN DFPT Γ-point phonons, permittivity and Born charges with their ground state (14 atoms, 4×4×4 k-mesh, further k-points of its own for the field's response): 21 s on 16 vCPUs (AMD EPYC).", "pydefect, finite-size charge corrections, 60 runs: 2 to 4 s each on 4 vCPUs, summing to 2.3 min.", "Its runs, timed or not, include those on the perfect crystal, and any on an element, but not those behind its hull of competing phases."]}}